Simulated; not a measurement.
{"material": "amorphous Si₆₄B₃₆ oxide", "family": "silicate glasses and oxynitrides", "design": {"base": "Si", "second": "B", "second_percent": 36, "third": null, "third_percent": 0, "fourth": null, "fourth_percent": 0, "nitrogen": 0}, "nominal_atomic_percent": {"B": 12.77, "O": 64.54, "Si": 22.7}, "method": "One cell of this glass, which learned potentials quenched from the melt and DFT then relaxed. One cell's values scatter about the glass's. Springs kept the hot anions from pairing. So fast a quench leaves more disorder than a real glass has, and the composition may really crystallise or unmix. VASP then calculated the cells in r²SCAN+rVV10 at one k-point, without spin. A cell counts as relaxed if no force is over 0.15 eV/Å. A learned potential proposes how the ions follow a strain or a field, and directions in which it slides are pinned. That can leave one cell's modulus a fifth too high. The moduli are Voigt's averages, an upper bound. Neighbours are counted within 1.32 times the cation's usual distance to its three nearest anions, and their means are over the cations. The mean bond length averages each kind of bond's median. The formation energy is from the elements' crystals and molecules, whose runs had their own cutoff and k-meshes, with no correction. The electrons' responses are plain r²SCAN's. The spectrum is of independent electrons on a finer mesh, with the empty bands raised by HSE06's shift. Tauc's line is fitted where α is 30,000 to 200,000 per cm, and no gap is given where it ends well below the cells' lowest transitions. The index is at 633 nm, from ε∞ in a finite field, with that spectrum's dispersion.", "check_against_measurements": {"summary": "Against measurements on dense films and bulk glasses of oxides and oxynitrides, this method's mean error, and its root-mean-square error in a change, were: density 1% low and 5% (45 cases); Young's modulus 18% low and 21% (29 cases); index 1% high and 3% (34 cases); dielectric constant κ 3% low and 37% (76 cases); Tauc gap 13% low and 23% (31 cases, and 1 with no value). Over amorphous materials of all sorts, they were 1% high and 2% for 50 bond lengths, and 1% high and 13% for 53 coordination numbers. No formation energy or thermal conductivity was compared.", "properties": {"density": {"bar": "met", "least_change_taken_as_resolved": "12%"}, "Young's modulus": {"bar": "missed, with an error in a change of 21% (23% among films), against a bar of 11% and 64% for predicting no change", "least_change_taken_as_resolved": "26%"}, "refractive index": {"bar": "missed, with an error in a change of 4.1% among films, against a bar of 3.5% and 19% for predicting no change", "least_change_taken_as_resolved": "7%"}, "dielectric constant κ": {"bar": "missed, with an error in a change of 37% (45% among films), against a bar of 15% and 90% for predicting no change", "least_change_taken_as_resolved": "57%"}, "Tauc gap": {"bar": "missed, with an error in a change of 23%, against a bar of 9% and 39% for predicting no change", "least_change_taken_as_resolved": "26%"}, "mean bond length": {"bar": "missed, with an error in a change of 2.7% among films, against a bar of 2% and 22% for predicting no change", "least_change_taken_as_resolved": "4%"}, "mean coordination number": {"bar": "missed, with an error in a change of 13% (15% among films), against a bar of 10% and 69% for predicting no change", "least_change_taken_as_resolved": "17%"}}}, "atoms_in_the_cell": {"B": 14, "O": 67, "Si": 23}, "density_g_per_cm3": 2.078, "youngs_modulus_gpa": 41.025, "mean_coordination": 3.622, "mean_bond_length_angstrom": 1.541, "formation_energy_ev_per_atom": -2.813, "bulk_modulus_gpa": 25.56, "shear_modulus_gpa": 16.643, "failures": [], "structure_from_the_learned_potential": {"cubic_cell_side_angstrom": 11.427, "positions_angstrom": {"B": [[8.609, 8.237, 6.047], [1.944, 5.612, 2.813], [5.25, 4.764, 5.549], [9.39, 2.687, 0.388], [11.087, 4.976, 2.341], [6.574, 5.868, 2.167], [9.117, 4.966, 10.512], [8.606, 5.081, 6.671], [11.097, 7.723, 6.124], [5.893, 1.412, 3.593], [2.351, 11.403, 7.9], [10.537, 2.804, 3.274], [9.823, 3.288, 7.954], [0.446, 9.808, 7.381]], "O": [[2.558, 6.412, 3.735], [5.695, 2.381, 0.685], [7.229, 7.657, 9.072], [1.688, 1.174, 7.903], [3.28, 1.773, 11.219], [1.151, 0.284, 11.272], [8.451, 5.227, 5.332], [6.528, 2.537, 3.142], [5.818, 5.87, 5.022], [3.22, 4.594, 8.222], [5.559, 6.732, 1.876], [10.078, 10.779, 11.083], [8.572, 1.072, 6.094], [7.834, 9.378, 10.956], [5.494, 5.747, 8.918], [1.634, 3.414, 6.556], [9.542, 3.782, 11.02], [10.042, 5.972, 10.392], [1.06, 6.83, 11.189], [0.189, 1.95, 3.146], [3.385, 5.708, 10.56], [7.837, 5.159, 10.058], [11.08, 2.868, 8.316], [0.3, 8.493, 7.051], [5.627, 0.393, 2.713], [5.731, 9.87, 9.264], [10.237, 8.23, 0.157], [9.758, 7.497, 6.124], [10.781, 10.645, 7.409], [10.42, 1.78, 0.418], [3.332, 7.733, 0.817], [3.883, 4.71, 5.698], [11.279, 11.107, 1.952], [5.386, 0.929, 9.939], [2.475, 8.748, 5.363], [0.387, 7.101, 5.141], [1.424, 11.209, 4.19], [8.408, 11.36, 8.416], [7.691, 5.677, 7.487], [1.514, 8.762, 3.212], [0.753, 5.046, 3.153], [3.501, 10.633, 10.572], [5.624, 7.965, 11.054], [3.21, 11.312, 1.613], [1.696, 10.228, 7.687], [10.317, 3.867, 2.437], [4.812, 3.524, 9.977], [8.475, 9.411, 6.719], [11.203, 1.661, 6.069], [6.047, 3.703, 5.931], [9.587, 2.563, 4.216], [9.642, 9.114, 9.133], [10.725, 6.002, 1.52], [8.257, 2.475, 1.123], [10.242, 0.018, 4.327], [3.845, 10.288, 3.857], [4.027, 2.387, 6.858], [3.707, 11.321, 8.113], [9.691, 4.397, 7.174], [7.519, 6.216, 3.093], [7.588, 7.771, 5.281], [5.135, 9.418, 1.748], [8.703, 2.559, 8.293], [5.521, 1.305, 4.905], [2.428, 5.399, 1.555], [6.657, 4.648, 1.551], [6.432, 1.501, 7.401]], "Si": [[4.219, 4.912, 9.444], [0.704, 2.265, 7.231], [9.319, 10.113, 7.907], [7.364, 6.267, 4.699], [7.076, 6.053, 8.926], [3.177, 3.777, 6.833], [6.822, 3.039, 1.616], [2.74, 0.274, 0.11], [9.879, 1.316, 5.226], [4.913, 7.972, 1.064], [5.516, 2.193, 6.263], [10.903, 6.755, 0.099], [2.329, 9.865, 4.145], [8.01, 1.27, 7.601], [4.606, 11.021, 9.427], [4.481, 10.717, 2.448], [1.729, 7.623, 4.412], [2.539, 6.423, 0.296], [0.116, 0.322, 3.394], [9.445, 9.349, 10.727], [4.802, 2.166, 10.808], [11.077, 0.306, 0.467], [6.606, 8.766, 10.077]]}}, "structure_relaxed_by_dft": {"cubic_cell_side_angstrom": 11.431, "positions_angstrom": {"B": [[8.62, 8.219, 6.058], [1.954, 5.611, 2.812], [5.251, 4.766, 5.549], [9.383, 2.684, 0.404], [11.091, 4.975, 2.338], [6.569, 5.881, 2.157], [9.121, 4.96, 10.507], [8.61, 5.074, 6.661], [11.104, 7.704, 6.142], [5.866, 1.431, 3.601], [2.355, 11.426, 7.899], [10.537, 2.796, 3.275], [9.823, 3.279, 7.967], [0.446, 9.83, 7.379]], "O": [[2.577, 6.402, 3.746], [5.713, 2.386, 0.674], [7.233, 7.667, 9.057], [1.69, 1.193, 7.919], [3.29, 1.774, 11.229], [1.149, 0.293, 11.283], [8.45, 5.213, 5.317], [6.492, 2.562, 3.148], [5.824, 5.862, 5.003], [3.216, 4.61, 8.226], [5.557, 6.752, 1.867], [10.092, 10.774, 11.081], [8.581, 1.071, 6.115], [7.838, 9.386, 10.943], [5.504, 5.745, 8.909], [1.625, 3.426, 6.558], [9.52, 3.766, 11.014], [10.064, 5.953, 10.395], [1.065, 6.838, 11.183], [0.189, 1.941, 3.15], [3.404, 5.721, 10.564], [7.847, 5.177, 10.045], [11.083, 2.872, 8.338], [0.291, 8.518, 7.04], [5.601, 0.412, 2.719], [5.731, 9.877, 9.257], [10.226, 8.22, 0.156], [9.766, 7.464, 6.137], [10.784, 10.67, 7.429], [10.408, 1.768, 0.434], [3.333, 7.755, 0.811], [3.881, 4.717, 5.7], [11.279, 11.105, 1.957], [5.39, 0.929, 9.944], [2.487, 8.736, 5.37], [0.408, 7.067, 5.174], [1.43, 11.192, 4.192], [8.394, 11.349, 8.427], [7.702, 5.692, 7.472], [1.498, 8.736, 3.226], [0.761, 5.043, 3.147], [3.495, 10.645, 10.562], [5.632, 7.969, 11.044], [3.2, 11.305, 1.612], [1.703, 10.249, 7.672], [10.325, 3.862, 2.436], [4.807, 3.527, 9.97], [8.502, 9.405, 6.715], [11.204, 1.676, 6.081], [6.045, 3.706, 5.953], [9.583, 2.546, 4.216], [9.655, 9.108, 9.132], [10.734, 6.001, 1.515], [8.266, 2.493, 1.17], [10.261, 0.009, 4.352], [3.844, 10.254, 3.838], [4.02, 2.401, 6.871], [3.714, 11.345, 8.111], [9.681, 4.377, 7.173], [7.52, 6.232, 3.081], [7.602, 7.758, 5.286], [5.152, 9.441, 1.719], [8.707, 2.545, 8.312], [5.503, 1.315, 4.916], [2.434, 5.419, 1.548], [6.648, 4.661, 1.543], [6.426, 1.499, 7.413]], "Si": [[4.225, 4.922, 9.441], [0.701, 2.278, 7.245], [9.323, 10.117, 7.913], [7.37, 6.263, 4.686], [7.084, 6.062, 8.907], [3.167, 3.791, 6.838], [6.818, 3.053, 1.625], [2.738, 0.277, 0.109], [9.883, 1.313, 5.239], [4.918, 7.987, 1.049], [5.51, 2.196, 6.278], [10.91, 6.753, 0.096], [2.33, 9.844, 4.146], [8.004, 1.264, 7.617], [4.608, 11.03, 9.423], [4.481, 10.721, 2.44], [1.737, 7.602, 4.433], [2.547, 6.439, 0.286], [0.121, 0.311, 3.401], [9.451, 9.347, 10.725], [4.809, 2.174, 10.809], [11.078, 0.303, 0.471], [6.608, 8.773, 10.063]]}}, "run_times": ["melt and quench on the learned potential PET-MAD-S 1.6 (with VASP's single points, to correct its pressure), 6 runs (96 to 104 atoms): 3,154 to 7,059 s each on 4 vCPUs (AMD EPYC, Intel Xeon).", "r²SCAN+rVV10 relaxation in VASP, 6 runs (96 to 104 atoms): 318 to 580 s each on 16 vCPUs (AMD EPYC).", "r²SCAN response to a field in VASP, 4 runs (96 to 104 atoms): 840 to 1,787 s each on 16 vCPUs (AMD EPYC).", "r²SCAN response to a field in VASP (again, by damped steps, as the Born charges had missed their sum rule), 4 runs (96 to 104 atoms): 1,014 to 2,680 s each on 16 vCPUs (AMD EPYC, Intel Xeon).", "r²SCAN+rVV10 force constants in VASP, 4 runs (96 to 104 atoms): 295 to 624 s each on 16 vCPUs (AMD EPYC).", "r²SCAN+rVV10 elastic constants in VASP, 6 runs (96 to 104 atoms): 568 to 901 s each on 16 vCPUs (AMD EPYC, Intel Xeon).", "HSE06 levels in VASP, 4 runs (96 to 104 atoms): 101 to 163 s each on 16 vCPUs (AMD EPYC, Intel Xeon).", "r²SCAN optical spectrum in VASP, 4 runs (96 to 104 atoms): 380 to 690 s each on 16 vCPUs (AMD EPYC, Intel Xeon)."]}